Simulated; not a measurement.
{"formula": "Ca3Al3SbSi2O14", "space_group": "P321", "property": "band gap", "method": {"name": "HSE06, without phonons or spin–orbit coupling, but for the values that name the coupling", "program": "dft"}, "notes": ["HSE06's band edges were sought on its k-mesh, at points where the ground state's bands lie at or near their edges, and where its own levels pointed to a narrower gap. So a place that symmetry doesn't fix is usually taken from those bands, and is only rough.", "The change that spin–orbit coupling makes to the gap is from HSE06 made self-consistent with it.", "Coordinates of k are in the reciprocal axes of the conventional cell."], "structure": {"cell": {"a": 8.019, "c": 4.92}, "sites": [["Ca", "3e", 0.4254, 0, 0], ["Al", "3f", 0.7441, 0, 0.5], ["Sb", "1a", 0, 0, 0], ["Si", "2d", "1/3", "2/3", 0.4586], ["O", "2d", "1/3", "2/3", 0.7836], ["O", "6g", 0.0928, 0.227, 0.7608], ["O", "6g", 0.1562, 0.6849, 0.323]], "relaxed_in": "r²SCAN", "starting_structure": "a calculated one from the Materials Cloud three-dimensional crystals database, as copied in the data set Massive Atomic Diversity"}, "values": {"band_gap_eV": 6.0, "gap_type": "indirect", "valence_top_at": "near k = (0, 0, 0.33)", "conduction_bottom_at": "Γ", "least_direct_gap_eV": 6.12, "least_direct_gap_at": "Γ", "band_gap_with_spin_orbit_eV": 5.99, "least_direct_gap_with_spin_orbit_eV": 6.12}, "ground_state": {"method": "r²SCAN", "program": "dft", "energy_above_hull_meV_per_atom": 2, "band_gap_eV": 4.89, "band_gap_with_spin_orbit_eV": 4.89, "magnetic_order": "none"}, "notes_on_the_results": {"on_the_method": {"known_error": "In our tests on crystals other than halides to which it gave 4 to 6 eV, HSE06 missed 14 measured band gaps by 0.4 eV on average, nearly always too narrow, and 28 edges of absorption by as much, either way."}}, "run_times": {"this_property": ["HSE06 single point with band energies, 2 runs (23 atoms): 28 s (16 k-points, bands at 1 k-point) and 53 s (36 k-points, bands at 3 k-points) on 16 vCPUs (AMD EPYC).", "HSE06+SOC single point with band energies (23 atoms, 16 k-points, bands at 1 k-point): 2.8 min on 16 vCPUs (AMD EPYC).", "Together these used 66 vCPU-minutes."]}}